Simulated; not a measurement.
{"formula": "Ba4N2ClF", "space_group": "R-3m", "property": "electric field gradients and quadrupole couplings", "method": {"name": "r²SCAN+rVV10", "program": "dft", "known_error": "In our tests on 74 crystals, 83 quadrupole couplings of various elements lay typically 10% from the measured ones, and within 25% four times in five, though small ones can be far off."}, "notes": ["The gradients are for atoms at rest. Vzz is the tensor's principal value of largest size. A coupling is the size of eQVzz/h, for the isotope's tabulated quadrupole moment Q (Stone, IAEA, INDC(NDS)-0833, 2021). A site's number counts its element's sites in the structure's order.", "The remaining notes are on the crystal's structure and ground state.", "The gap in r²SCAN+rVV10 is typically 20 to 30% too narrow, by our tests."], "structure": {"cell": {"a": 4.025, "c": 42.43}, "sites": [["Ba", "6c", 0, 0, 0.1253], ["Ba", "6c", 0, 0, 0.3886], ["N", "6c", 0, 0, 0.2431], ["Cl", "3a", 0, 0, 0], ["F", "3b", 0, 0, 0.5]], "relaxed_in": "r²SCAN+rVV10", "starting_structure": "a calculated one, made by putting other elements into a structure from the Materials Project or the Crystallography Open Database and relaxing it with the learned potential PET-OMat"}, "values": {"sites": {"Ba1": {"Vzz_1e21_V_per_m2": 5.74, "asymmetry": 0.0, "isotope": "137Ba", "quadrupole_coupling_size_MHz": 32.8, "highest_NQR_line_MHz": 16.4}, "Ba2": {"Vzz_1e21_V_per_m2": -1.89, "asymmetry": 0.0, "isotope": "137Ba", "quadrupole_coupling_size_MHz": 10.8, "highest_NQR_line_MHz": 5.39}, "N": {"Vzz_1e21_V_per_m2": 0.72, "asymmetry": 0.0, "isotope": "14N", "quadrupole_coupling_size_MHz": 0.358, "highest_NQR_line_MHz": 0.269}, "Cl": {"Vzz_1e21_V_per_m2": 1.42, "asymmetry": 0.0, "Vzz_axis": "along c", "isotope": "35Cl", "quadrupole_coupling_size_MHz": 2.81, "highest_NQR_line_MHz": 1.41}, "F": {"Vzz_1e21_V_per_m2": -0.51, "asymmetry": 0.0}}}, "ground_state": {"method": "r²SCAN+rVV10", "program": "dft", "energy_above_hull_meV_per_atom": 2, "magnetic_order": "none"}, "notes_on_the_results": {"notes": ["By Löwdin's projections, Cl's p orbital along the axis of Vzz holds 1.80 electrons, and the two across it 1.84 each on average. These counts move charge from anions to cations, so they compare only between sites with like neighbours, and to about 0.03 electron. In our tests an imbalance of under 0.2 electron followed the gradient poorly."]}, "run_times": {"this_property": ["r²SCAN+rVV10 single point with electric field gradients (8 atoms, 200 k-points): 18 s on 4 vCPUs (Intel Xeon).", "r²SCAN+rVV10 single point (8 atoms, 200 k-points): 20 s on 4 vCPUs (Intel Xeon).", "Together these used 2.5 vCPU-minutes."]}}